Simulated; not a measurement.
{"formula": "HfCu2P2", "space_group": "P-3m1", "property": "phonon-limited electrical resistivity", "method": {"name": "Harmonic phonons and their coupling to the electrons by linear response in r²SCAN, without spin–orbit coupling, and then the Boltzmann equation, whose result our own script scales to the converged plasma energy", "program": "dft", "known_error": "In our tests it gave 0.35 to 1.6 times the measured resistivities of 37 compounds, and typically 0.85 times."}, "notes": ["The mesh of phonons stands for a supercell 11 Å wide. The electrons' smearing of 0.4 eV, with which the phonons were calculated, can hide a weak charge-density wave. For the sums over the Fermi surface, the phonons and their coupling were interpolated onto a much denser mesh.", "The resistivity that is given without an axis is the inverse of the conductivity's mean over directions, the mean free path is a mean too, and the plasma energy a root mean square.", "In our tests on 20 superconductors, λ in r²SCAN was typically 1.5 times the value inferred from experiment."], "caution": "Some of these results are doubtful; see the notes after them.", "values": {"resistivity_300K_microohm_cm": 25, "resistivity_by_axis_300K_microohm_cm": {"a": 29, "c": 19}, "resistivity_rise_300K_percent_per_K": 0.38, "resistivity_77K_microohm_cm": 3.5, "resistivity_of_8nm_wire_along_best_of_three_axes_300K_microohm_cm": 52, "current_weighted_mean_free_path_300K_nm": 20, "drude_lifetime_300K_fs": 30, "electronic_thermal_conductivity_by_wiedemann_franz_300K_W_per_m_K": 30, "plasma_energy_eV": 2.6, "plasma_energy_by_axis_eV": {"a": 2.4, "c": 2.9}, "root_mean_square_fermi_speed_1e6_m_per_s": 0.63, "states_of_both_spins_at_fermi_level_per_eV_per_atom": 0.1, "electron_phonon_coupling_lambda": 0.13, "transport_electron_phonon_coupling": 0.15, "phonon_energy_below_which_half_of_the_transport_coupling_lies_meV": 15, "phonon_energy_below_which_half_of_the_resistivity_at_77K_lies_meV": 14}, "structure": {"cell": {"a": 3.782, "c": 6.134}, "sites": [["Hf", "1a", 0, 0, 0], ["Cu", "2d", "1/3", "2/3", 0.3646], ["P", "2d", "1/3", "2/3", 0.7527]], "relaxed_in": "r²SCAN", "starting_structure": "a calculated one from the Materials Project"}, "ground_state": {"method": "r²SCAN", "program": "dft", "energy_above_hull_meV_per_atom": 0, "magnetic_order": "none"}, "notes_on_the_results": {"notes": ["In μΩ cm, the resistivity is 1207 times the transport coupling, λ_tr, over the square of the plasma energy in eV, times 0.93 for how fully 300 K excites the phonons, and times 0.99 for the rest: the current favours the states that scatter least, and the bands change within kT of the Fermi level. The rise with temperature and the value at 77 K are by Ziman's formula, which at 77 K lay 10 to 80% above the full Boltzmann equation in our tests.", "The wire is a square one along c, the best of three directions at right angles, whose walls scatter every electron diffusely. Wires in other directions may differ: in our two tests on cubic metals, they gave up to 7% more in NiAl, and about twice as much in ReO₃.", "The mean free path isn't scaled to the converged plasma energy, and its convergence with the mesh for the Fermi surface wasn't checked. With an eighth of the points on the mesh for the Fermi surface, the resistivity comes out 3% lower, and changes by up to 3% along single directions, and the wire's differs by 1%. The full mesh's density of states is within 3% of the converged one. The phonons' own mesh wasn't refined. At q = (0.5, 0, 0) and q = (0.5, 0, 0.5) in the reciprocal axes of the cell that is given, where a distortion would double the primitive cell, the phonons are merely interpolated, so an instability there could be missed."]}, "run_times": {"this_property": ["r²SCAN single point, 2 runs (5 atoms): 3 s (144 k-points) and 13 s (1,352 k-points) on 4 vCPUs.", "r²SCAN relaxation (5 atoms, 600 k-points, 2 steps): 8 s on 4 vCPUs (Intel Xeon).", "r²SCAN DFPT electron–phonon coupling with its ground state, Boltzmann resistivity and Eliashberg equations (5 atoms, 486 k-points, 18-point q-mesh, 9,216-point fine k- and q-mesh): 11 min on 60 vCPUs (AMD EPYC).", "Together these used 11 vCPU-hours."]}}